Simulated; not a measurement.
{"formula": "Sr2VCl6", "space_group": "P2_1/c", "property": "a calculation that gave no result", "of": {"calculation": "magnetocrystalline anisotropy", "settings": {"functional": "r2SCAN", "self-consistent": false}}, "method": {"name": "magnetocrystalline anisotropy, for the crystal as relaxed in r²SCAN+U+rVV10 (U = 1 eV on V)", "program": "dft"}, "notes": ["The remaining notes are on the crystal's structure and ground state.", "In our tests on five chlorides and bromides, the gap in r²SCAN with a U was up to 1.5 eV too narrow.", "r²SCAN+U+rVV10 can choose the wrong magnetic order, or give one to a crystal that really has none."], "caution": "The crystal's structure or ground state is in some doubt; see the notes after the results.", "structure": {"cell": {"a": 6.415, "b": 7.493, "c": 11.127, "beta": 123.93}, "sites": [["Sr", "4e", 0.2844, 0.1082, 0.7454], ["V", "2a", 0, 0, 0], ["Cl", "4e", 0.144, 0.0273, 0.2558], ["Cl", "4e", 0.212, 0.7015, 0.0547], ["Cl", "4e", 0.378, 0.1675, 0.0543]], "relaxed_in": "r²SCAN+U+rVV10 (U = 1 eV on V)", "starting_structure": "a calculated one from the Alexandria database"}, "ground_state": {"method": "r²SCAN+U+rVV10", "program": "dft", "energy_above_hull_meV_per_atom": 0, "magnetic_order": "ferromagnetic", "kind_of_order_is_decided_in_this_method": false}, "notes_on_the_results": {"notes": ["The anisotropy is not settled, since second variation comes out unstable, and self-consistent runs alone aren't made for an order of so low a symmetry. The finest k-mesh has 24 points, with a smearing of 0.05 eV. An unstable response may be the method's fault, or the calculated collinear order may be no minimum.", "The remaining notes are on the crystal's structure and ground state.", "The magnetic order is undecided, since the lowest states are too close to rank with confidence.", "The gap depends on the order: in r²SCAN+U+rVV10 and on the same k-points, another state, with opposed spins and no net moment, has a gap that is 0.12 eV wider."]}, "run_times": {"this_calculation": ["r²SCAN single point with force-theorem magnetic anisotropy, stopped by an error, 3 runs (18 atoms, 24 k-points, spin-polarised): 59 to 86 s each on 16 vCPUs (Intel Xeon), summing to 3.5 min.", "r²SCAN single point (18 atoms, 24 k-points, spin-polarised): 63 s on 4 vCPUs (Intel Xeon).", "pymatgen, Ewald sums of magnetic dipoles: 1 s on 4 vCPUs (AMD EPYC).", "Together these used 59 vCPU-minutes."]}}